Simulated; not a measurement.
{"formula": "Mg6Cu2Ag", "space_group": "Immm", "property": "Bader charges", "method": {"name": "r²SCAN, with Bader's analysis of the density", "program": "our DFT code", "known_error": "In our tests on over 100 crystals, our DFT code's and VASP's mean charges of an element differed by 0.01 e in the median, and by about 0.3 e at most, in perchlorates, where our DFT code's match a calculation with all the electrons."}, "notes": ["Sites are numbered by element in the order of the structure's list, and are given only where an element's atoms differ by 0.05 e or more.", "A Bader charge is not an oxidation state: in a salt it's usually smaller, and in an alloy it also counts how the atoms share the space.", "Our own script averages the atoms' charges, and gives any maximum of the density on a bond between two like atoms of a non-metal or metalloid to those atoms.", "Electrons between the atoms, as in an electride, count as an atom's unless the density has a maximum there."], "structure": {"cell": {"a": 8.324, "b": 8.654, "c": 9.32}, "sites": [["Mg", "8l", 0, 0.2048, 0.1694], ["Mg", "8m", 0.3018, 0, 0.2487], ["Mg", "8n", 0.3143, 0.2825, 0], ["Cu", "4e", 0.1568, 0, 0], ["Cu", "4i", 0, 0, 0.3723], ["Ag", "2b", 0, 0.5, 0.5], ["Ag", "2d", 0.5, 0, 0.5]], "relaxed_in": "r²SCAN", "starting_structure": "a calculated one from the Alexandria database"}, "values": {"mean_charges_e": {"Mg": 1.38, "Cu": -2.71, "Ag": -2.88}, "charges_of_unlike_sites_e": {"Mg1": 1.37, "Mg2": 1.36, "Mg3": 1.43, "Cu1": -2.62, "Cu2": -2.8, "Ag1": -1.87, "Ag2": -3.88}, "mean_basin_volumes_Å3": {"Mg": 8.4, "Cu": 36.3, "Ag": 44.9}}, "ground_state": {"method": "r²SCAN", "program": "our DFT code", "energy_above_hull_meV_per_atom": 25, "magnetic_order": "none"}, "run_times": {"this_property": ["Our DFT code, r²SCAN single point with Bader charges (18 atoms, 288 k-points): 21 s on 16 vCPUs (AMD EPYC)."]}}